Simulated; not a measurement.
{"formula": "C12H14O2", "space_group": "P-1", "property": "spin–orbit splittings at the band edges", "method": {"name": "r²SCAN with spin–orbit coupling", "program": "dft", "known_error": "In our tests on 11 semiconductors with no atom heavier than tellurium, r²SCAN's split-off energies were typically 5% under the measured ones (in Carrier and Wei, arXiv:cond-mat/0403409), while its gaps are usually too narrow, and its spin splittings have had only one test against measurement (Sakano et al., arXiv:1205.3005)."}, "notes": ["The bands, and so the gap, were made self-consistent with spin–orbit coupling, with no atom moved.", "The crystal has an inversion, which with time reversal keeps every level twofold, so no band's spins are split.", "Coordinates of k are in the reciprocal axes of the conventional cell.", "The remaining notes are on the crystal's structure and ground state.", "In a crystal of molecules, the gap in r²SCAN+rVV10 was typically 35 to 45% narrower than by G₀W₀ in our tests."], "values": {"r²SCAN_gap_without_the_coupling_eV": 2.48, "r²SCAN_gap_with_the_coupling_eV": 2.48, "valence_top_at": "zone-boundary point k = (0.5, −0.5, 0)", "conduction_bottom_at": "zone-boundary point k = (0, 0.5, −0.5)", "valence_spin_splitting_meV": 0, "valence_spin_splitting_coefficient_α_eV_Å": 0, "conduction_spin_splitting_meV": 0, "conduction_spin_splitting_coefficient_α_eV_Å": 0}, "structure": {"cell": {"a": 5.523, "b": 7.9, "c": 11.735, "alpha": 102.84, "beta": 101.51, "gamma": 98.99}, "sites": [["C", "2i", 0.0538, 0.0258, 0.3411], ["C", "2i", 0.0576, 0.2705, 0.0735], ["C", "2i", 0.0487, 0.2004, 0.3986], ["C", "2i", 0.1517, 0.7232, 0.6441], ["C", "2i", 0.1444, 0.0728, 0.7549], ["C", "2i", 0.1641, 0.6415, 0.9489], ["C", "2i", 0.3484, 0.8233, 0.7387], ["C", "2i", 0.3523, 0.0007, 0.7956], ["C", "2i", 0.3899, 0.7307, 0.044], ["C", "2i", 0.4288, 0.2336, 0.5507], ["C", "2i", 0.4249, 0.6253, 0.3372], ["C", "2i", 0.4295, 0.9009, 0.1091], ["H", "2i", -0.0321, 0.8063, 0.8612], ["H", "2i", 0.0793, 0.1821, -0.0077], ["H", "2i", 0.1512, 0.5868, 0.6006], ["H", "2i", 0.1386, 0.2085, 0.7969], ["H", "2i", 0.2105, 0.9666, 0.3713], ["H", "2i", 0.2283, 0.3737, 0.1126], ["H", "2i", 0.2644, 0.668, 0.2897], ["H", "2i", 0.2846, 0.9761, 0.09], ["H", "2i", 0.3481, 0.112, 0.5719], ["H", "2i", 0.3518, 0.5044, 0.3607], ["H", "2i", 0.5048, 0.7641, 0.7702], ["H", "2i", 0.4537, 0.4051, 0.7243], ["H", "2i", 0.4692, 0.3493, 0.9413], ["H", "2i", 0.4542, 0.7986, 0.5128], ["O", "2i", 0.1541, 0.4926, 0.885], ["O", "2i", 0.2258, 0.3052, 0.4952]], "relaxed_in": "r²SCAN+rVV10", "starting_structure": "a measured one from the Crystallography Open Database"}, "ground_state": {"method": "r²SCAN+rVV10", "program": "dft", "energy_above_hull_meV_per_atom": 168, "magnetic_order": "none"}, "notes_on_the_results": {"notes": ["Without the coupling, neither edge is a threefold level that lies clear of the other bands, so no split-off energy is given.", "The remaining notes are on the crystal's structure and ground state.", "Its volume ends 9% smaller than in the measured structure from which it began. The calculation leaves out thermal and zero-point expansion."]}, "run_times": {"this_property": ["r²SCAN single point, 2 runs (56 atoms): 10 s (24 k-points) and 13 s (105 k-points) on 16 vCPUs.", "r²SCAN single point with band energies, 3 runs (56 atoms, 24 k-points): from 7 s (bands at 15 k-points) to 31 s (bands at 111 k-points) on 16 vCPUs, summing to 50 s.", "r²SCAN+SOC single point with band energies (56 atoms, 24 k-points, with a search for the band edges over many further k-points): 16 s on 16 vCPUs (AMD EPYC).", "Together these used 24 vCPU-minutes."]}}